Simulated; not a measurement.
{"material": "amorphous La₂Si₂O₇", "defect": "electrons trapped by the film itself, singly and as a closed-shell pair", "method": "These results are calculated by density functional theory, in the hybrid HSE06 unless a key names another functional. The film is modelled by 6 periodic cells, with no surface, which were chosen from 8 for a low energy, a wide gap and few dangling bonds. First the learned potential PET-MAD-S 1.6 quenched them from the melt at about 70 K/ps, with springs to keep hot anions from pairing. r²SCAN then aged each by keeping whichever of over 100 local disturbances lowered it, and r²SCAN+rVV10 relaxed it to zero stress. Plain r²SCAN then relaxed its atoms once more. Each site is one cell, with the deepest trap that was found in it at each charge. A pair can lie elsewhere than a single carrier, or switch several bonds, so U needn't be one trap's. Our plane-wave PAW DFT code relaxed each charge at fixed volume and spin, first in r²SCAN (500 eV) from distorted starts and from the neighbouring charges' structures, and then in HSE06 (450 eV) from the best of those, at Γ. Spin–orbit coupling and zero-point motion are left out. Charged cells have Kumagai and Oba's correction, and vertical levels that of Gake et al., both in our own code, with the film's dielectric constants from perturbation theory in r²SCAN, at Γ in one to three of its cells. A carrier that is trapped away from the defect gets a point charge of its own, even in a neutral cell. With a distant carrier the correction is rough, and can be off by more than the error stated below.", "known_error": "In our tests, mostly on vacancies, H and main-group guests in oxides and nitrides, a site's thermodynamic level in HSE06 moved by 0.05 eV in VASP at the same structures (root mean square), by 0.2 in a cell four times as large, and by 0.2 with 60% more starts, which moved a mean of six sites by 0.1. Most hardly moved, and a few by 1 eV or more. Those starts moved HSE06's vertical levels by 0.4 eV, and formation energies in both HSE06 and r²SCAN by 0.2, apart from two sites in Si₃N₄. Where we compared them, HSE06's gaps of such cells lay from about 1.5 eV under measured ones (SiO₂ and AlN) to about 1 over (Nb₂O₅), so whether a level near an edge is in a real film's gap isn't settled.", "check_against_measurements": "In HSE06, eleven vertical levels in amorphous oxides were 0.9 eV from measured absorption, photoemission and detrapping energies (root mean square), which misses our bar of 0.6, though an absorption also has the attraction that these leave out. The error in a change was 1.2 eV, against 2.1 for predicting none. HSE06's thermodynamic levels in two silicate glasses failed against redox potentials in melts: under 80% of pairs were in order, and changes were worse than predicting none. A melt compensates each charge and these cells don't, and the errors follow the defect's charge, by about 1 eV for each unit.", "definitions": "A level is the Fermi level at which two relaxed charges are equal in energy, whatever barrier lies between them. A vertical level keeps the atoms of its first charge, and has no attraction between electron and hole. Each method's edges are its own highest filled and lowest empty levels of the same cell with nothing added. They can be tail states, and they and the film's own traps can lie on the miscoordinated atoms that a fast quench leaves. U is the level at which a charge gains an electron less that at which it loses one. A carrier counts as spread if under about half of it lies in a sphere of 15 atoms' volume. So small a cell can't hold a shallow, hydrogen-like state. A state with no unpaired electron is spin-restricted. Each method has its own state of each charge, which is the lowest that it found, except that one with a spread carrier has to be 0.7 eV lower to count. Charges that weren't tried can be lower, as the film itself can trap further carriers. A bond is any contact within 0.45 Å of the covalent radii's sum that no third atom bridges at over 80°. But two cations, or two anions, that have two N or O neighbours in common count as bonded only if they share a filled orbital near the gap. An atom's spin or share is that in its Voronoi cell. Where a state lists contacts between the film's cations, two that have an N or O neighbour in common appear only if they share a filled orbital near the gap. A real bond can be missing from that list.", "charges_tried": ["0", "−1", "−2"], "site": "2 of 6", "the_host_cells_atoms_by_number_of_bonds_in_r2scan": {"La": {"6": 3, "7": 6, "8": 11}, "O": {"2": 3, "3": 46, "4": 21}, "Si": {"4": 20}}, "structure_before_relaxing_made_from_the_r2scan_host": {"lattice_angstrom": [[11.827, -0.189, -0.436], [-0.199, 11.083, 0.387], [-0.418, 0.364, 11.994]], "positions_angstrom": {"La1": [1.03, 6.84, 3.81], "La2": [10.43, 5.67, 6.01], "La3": [8.43, 5.66, 9.57], "La4": [3.99, 1.27, 1.88], "La5": [2.91, 9.39, 6.31], "La6": [5.82, 4.3, 0.14], "La7": [7.05, 10.59, 5.03], "La8": [8.84, 6.11, 2.24], "La9": [1.8, 6.75, 9.69], "La10": [2.69, 10.22, 9.88], "La11": [7.77, 9.98, 1.3], "La12": [11.55, 1.12, 1.29], "La13": [2.99, 3.25, 8.86], "La14": [9.23, 2.0, 6.92], "La15": [5.1, 6.84, 8.0], "La16": [2.03, 3.06, 4.61], "La17": [10.99, 10.38, 5.57], "La18": [5.8, 3.87, 4.61], "La19": [10.89, 8.59, 11.68], "La20": [8.29, 9.49, 8.28], "O21": [2.77, 7.09, 5.68], "O22": [8.95, 10.99, 6.29], "O23": [1.11, 5.15, 5.8], "O24": [4.07, 0.0, 7.26], "O25": [2.17, 2.31, 6.85], "O26": [2.13, 4.99, 2.81], "O27": [11.23, 2.18, 9.66], "O28": [1.05, 8.43, 1.99], "O29": [6.11, 4.75, 8.75], "O30": [0.45, 8.97, 9.79], "O31": [10.27, 4.05, 8.0], "O32": [6.45, 2.63, 1.75], "O33": [5.21, 0.39, 9.42], "O34": [1.73, 1.18, 9.04], "O35": [5.89, 10.26, 2.7], "O36": [4.79, 6.58, 1.01], "O37": [1.58, 9.41, 4.34], "O38": [9.56, 0.3, 8.83], "O39": [3.09, 4.09, 12.76], "O40": [-0.1, 6.92, 8.24], "O41": [9.83, 8.36, 1.66], "O42": [7.16, 8.4, 6.33], "O43": [2.78, 8.4, 11.36], "O44": [4.95, 7.71, 3.37], "O45": [5.21, 2.36, 7.78], "O46": [7.23, 3.42, 6.64], "O47": [10.95, 10.37, 3.06], "O48": [11.35, 2.41, 3.29], "O49": [6.78, 0.2, 7.2], "O50": [1.0, 4.36, 9.55], "O51": [6.89, 7.72, 9.32], "O52": [4.47, 0.16, -0.29], "O53": [9.88, 7.75, 9.54], "O54": [4.22, 6.35, 10.51], "O55": [8.41, 6.4, 4.69], "O56": [9.17, 1.73, 11.07], "O57": [7.08, 7.73, 1.85], "O58": [10.85, 7.92, 4.13], "O59": [8.65, 9.45, 3.68], "O60": [6.31, 5.38, 2.65], "O61": [6.08, 6.04, 5.99], "O62": [8.91, 3.49, 2.67], "O63": [4.16, 2.32, 3.9], "O64": [11.52, 1.29, 6.61], "O65": [6.67, 1.3, 11.32], "O66": [3.29, 8.36, 8.47], "O67": [7.57, 3.89, 11.29], "O68": [4.69, 9.82, 4.89], "O69": [1.9, 2.44, 2.27], "O70": [10.53, 5.81, 0.51], "O71": [3.0, 5.49, 7.84], "O72": [7.98, 9.22, 11.2], "O73": [10.54, 4.64, 10.42], "O74": [7.57, 2.56, 9.08], "O75": [4.69, 2.82, 10.55], "O76": [8.45, 6.34, 7.27], "O77": [5.42, 8.64, 11.3], "O78": [10.81, 5.09, 3.42], "O79": [3.41, 9.66, 2.52], "O80": [0.43, 6.75, 11.61], "O81": [10.78, 11.03, 11.55], "O82": [7.37, 1.86, 4.06], "O83": [1.22, 10.73, 7.26], "O84": [10.42, 8.93, 7.3], "O85": [7.2, 6.57, 11.58], "O86": [9.87, 3.5, 5.2], "O87": [1.48, 11.13, 2.13], "O88": [0.69, 4.02, 0.8], "O89": [3.65, 4.54, 5.53], "O90": [8.69, 1.0, 1.83], "Si91": [10.1, 8.98, 3.14], "Si92": [1.76, 9.68, 2.75], "Si93": [4.15, 7.63, 11.54], "Si94": [7.51, 6.82, 5.98], "Si95": [6.5, 3.36, 8.05], "Si96": [2.63, 5.58, 6.24], "Si97": [6.91, 8.04, 10.94], "Si98": [-0.56, 5.61, 12.13], "Si99": [1.21, 1.16, 7.49], "Si100": [10.27, 0.93, 10.11], "Si101": [11.28, 3.74, 9.22], "Si102": [10.29, 3.56, 3.65], "Si103": [7.83, 2.18, 2.52], "Si104": [4.75, 9.32, 3.36], "Si105": [7.74, 2.42, 10.74], "Si106": [2.14, 3.92, 1.61], "Si107": [5.8, 6.87, 2.28], "Si108": [11.1, 8.06, 8.48], "Si109": [5.38, 0.68, 7.8], "Si110": [5.1, 1.28, 10.8]}}, "gap_in_hse06_ev": 5.89, "gap_in_r2scan_ev": 4.62, "levels": [{"charges": "0/−1", "above_valence_edge_in_hse06_ev": 5.26, "below_conduction_edge_in_hse06_ev": 0.63, "above_valence_edge_in_r2scan_ev": 4.32}, {"charges": "−1/−2", "above_valence_edge_in_hse06_ev": 4.9, "below_conduction_edge_in_hse06_ev": 0.99, "above_valence_edge_in_r2scan_ev": 4.06}, {"charges": "0/−2", "above_valence_edge_in_hse06_ev": 5.08, "below_conduction_edge_in_hse06_ev": 0.81, "above_valence_edge_in_r2scan_ev": 4.19}], "vertical_levels": [{"from_charge": "−1", "to_charge": "0", "above_valence_edge_in_hse06_ev": 4.2, "below_conduction_edge_in_hse06_ev": 1.69}, {"from_charge": "−1", "to_charge": "−2", "above_valence_edge_in_hse06_ev": 6.45, "below_conduction_edge_in_hse06_ev": -0.55, "notes_on_hse06": ["Here it lies within the conduction band."]}, {"from_charge": "−2", "to_charge": "−1", "above_valence_edge_in_hse06_ev": 2.22, "below_conduction_edge_in_hse06_ev": 3.68}], "u_by_charge_in_hse06_ev": {"−1": -0.36}, "states_in_hse06": [{"charge": "0", "unpaired_electrons": 0, "lowest_of_the_charges_tried_at_fermi_levels": "below 5.08 eV", "unpaired_electrons_tried_in_either_method": [0], "starts": {"HSE06": 1, "r²SCAN": 2}, "largest_force_ev_per_angstrom": 0.053}, {"charge": "−1", "unpaired_electrons": 1, "carriers": "bound", "correction_included_in_hse06_ev": 0.12, "atoms_with_most_spin": [{"atom": "La16", "spin": 0.23, "bonds": "O at 2.36, O at 2.37, O at 2.43, O at 2.45, O at 2.64, O at 2.69, O at 2.71 Å"}, {"atom": "La17", "spin": 0.14, "bonds": "O at 2.27, O at 2.35, O at 2.43, O at 2.48, O at 2.48, O at 2.90 Å"}], "other_minima": [{"uncorrected_energy_over_this_in_hse06_ev": 0.09, "unpaired_electrons": 1}, {"uncorrected_energy_over_this_in_hse06_ev": 0.43, "unpaired_electrons": 1}, {"uncorrected_energy_over_this_in_hse06_ev": 0.66, "unpaired_electrons": 1}, {"uncorrected_energy_over_this_in_hse06_ev": 1.25, "unpaired_electrons": 1}], "unpaired_electrons_tried_in_either_method": [1], "starts": {"HSE06": 6, "r²SCAN": 12}, "largest_force_ev_per_angstrom": 0.023, "relaxed_positions_of_atoms_that_moved_over_0.15_angstrom": {"O37": [1.61, 9.2, 4.24], "O83": [1.24, 10.67, 7.51]}}, {"charge": "−2", "unpaired_electrons": 0, "carriers": "bound", "lowest_of_the_charges_tried_at_fermi_levels": "above 5.08 eV", "correction_included_in_hse06_ev": 0.36, "shortest_new_or_shortened_unbridged_contacts_between_the_films_cations": ["La10–Si99 at 3.21 Å"], "trapped_pairs": [{"what": "a pair of electrons", "mainly_on": [{"atom": "Si99", "share": 0.48, "bonds": "O at 1.67, O at 1.67, O at 1.74, La at 3.21 Å"}, {"atom": "La10", "share": 0.11, "bonds": "O at 2.30, O at 2.40, O at 2.51, O at 2.53, O at 2.56, O at 2.64, Si at 3.21 Å"}]}], "unpaired_electrons_tried_in_either_method": [0], "starts": {"HSE06": 1, "r²SCAN": 15}, "largest_force_ev_per_angstrom": 0.037, "relaxed_positions_of_atoms_that_moved_over_0.15_angstrom": {"La5": [2.68, 9.49, 6.32], "La8": [8.93, 6.25, 2.34], "La11": [7.32, 10.13, 1.06], "La13": [3.06, 3.29, 9.18], "La16": [2.06, 2.8, 4.83], "La17": [10.78, 10.59, 5.41], "O22": [8.82, 11.08, 6.39], "O25": [2.05, 2.46, 7.3], "O27": [11.4, 2.19, 9.64], "O33": [5.24, 0.16, 9.55], "O34": [3.22, 1.28, 10.39], "O35": [5.91, 10.1, 2.99], "O37": [1.53, 9.18, 4.25], "O41": [9.6, 8.63, 1.48], "O45": [5.23, 2.24, 8.02], "O46": [7.08, 3.29, 6.56], "O48": [11.23, 2.23, 3.35], "O49": [6.66, 0.05, 7.26], "O50": [1.05, 4.47, 9.7], "O52": [5.27, 0.14, 0.24], "O56": [9.3, 1.91, 11.02], "O58": [10.73, 7.71, 3.61], "O59": [8.85, 9.57, 3.94], "O65": [6.79, 1.3, 11.01], "O68": [4.59, 9.58, 5.07], "O72": [7.91, 9.28, 11.01], "O74": [7.73, 2.78, 9.0], "O75": [4.95, 2.94, 10.73], "O76": [8.5, 6.19, 7.25], "O83": [1.32, 11.54, 6.08], "O84": [10.48, 9.06, 7.23], "O90": [8.51, 0.93, 1.75], "Si91": [10.05, 9.06, 2.98], "Si99": [1.21, 1.02, 7.31], "Si104": [4.69, 9.19, 3.52], "Si109": [5.32, 0.56, 7.96], "Si110": [4.95, 1.28, 10.81]}}]}